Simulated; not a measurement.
{"material": "amorphous SiO₂/largely crystalline HfO₂ with an oxide layer of 75% Ge and 25% Po", "family": "dipole layers between amorphous silica and largely crystalline hafnia", "design": {"dopant": "Po", "codopant": "Ge", "share": 75}, "added_cations_1e14_per_cm2": {"Ge": 5.44, "Po": 1.81}, "method": "Learned potentials made this structure. NEP89 quenched the two films, and PET-MAD relaxed them, and then, with every mass set to 25 u, melted the middle of the stack at 5000 K, held it at 3200 K for 4.5 ps, cooled it to 1400 K in 9 ps and then to 100 K, and relaxed it. r²SCAN at 500 eV (PAW, Γ point, dipole correction) then relaxed it for up to 12 steps, towards 0.12 eV/Å. Atoms tagged 0 stayed where the potentials put them, and those tagged 2 moved as one body. The undoped stacks' and crystalline oxides' values were calculated beforehand in the DFT code, with the same PAW files. A threshold shift is the vacuum step of a blank, which is the same stack with a layer of HfO₂, less this stack's.", "check_against_measurements": "This method missed its check: for six elements, differences between mean shifts were 0.32 V off, where 0.25 was allowed and predicting no change gives 0.44. That supports a large change's direction, and not its size. The other quantities are unchecked. No measured shift was compared for Ge. No measured shift was compared for Po.", "limits": "There is no silicon channel, gate metal or fixed charge, and the layer was put at the interface by hand. The potentials have no explicit long-range electrostatics. PET-MAD's energies favour large dipoles more than r²SCAN's do, so it probably exaggerates differences between layers. The slab's free faces can set its gap. The melt's height is fixed by an assumed volume for each oxide, which the added thickness mostly repeats.", "note": "This is one small glass. Its step scatters from glass to glass by 0.6 to 1.2 V, depending on the layer, so only the mean of many is a prediction. A state's shares are as the DFT code divides it among the atoms, and another division would give other shares.", "zero_of_the_shifts": "The blank only adds HfO₂ to HfO₂, which should shift nothing, yet its vacuum step lies 0.26 ± 0.05 V from that of the stack with no layer, for an unknown cause. So the zero of these shifts is unsure by about that much, and those from the blank were mostly more negative than the measured ones.", "threshold_shift_of_all_cells_V": {"mean": -0.609, "standard_error": 0.074, "cells": 126, "mean_from_the_stack_with_no_layer": -0.348}, "r2SCAN": {"vacuum_step_hafnia_less_silica_eV": -0.563, "slab_gap_eV": 3.342, "highest_filled_state_shares": {"O": 0.95, "Si": 0.0, "Hf": 0.05, "Ge": 0.0, "Po": 0.0}, "lowest_empty_state_shares": {"O": 0.52, "Si": 0.02, "Hf": 0.27, "Ge": 0.19, "Po": 0.01}, "threshold_shift_V": -0.865, "largest_force_left_eV_per_angstrom": 0.108, "dopants": {"Ge": {"effective_coordination_number": 4.25, "oxygen_bond_angstrom": 1.779, "share_of_its_oxygens_on_Si": 0.14, "share_of_its_oxygens_on_Hf": 0.67}, "Po": {"effective_coordination_number": 3.52, "oxygen_bond_angstrom": 2.065, "share_of_its_oxygens_on_Si": 0.57, "share_of_its_oxygens_on_Hf": 0.43}}, "Si_O_Si_bridges": 42, "oxygens_on_one_Si": 12, "O_O_bonds": 0}, "structure_from_the_learned_potentials": {"cell_angstrom": [10.5, 10.5, 29.0], "elements": "O Si Si Si O O O Si O O O Si Si O Si O Si Si Si O Si O O Si O O O Si Si O O O O O Si O O Si O O Si O O O O Si O O Si O O O O Si O Si O O O Si Si O O Si O O O O O O O O O O O O O O O Hf O O O Hf O O O Hf O O Hf O Hf O O O O Hf O O O Hf O O Hf O O Hf Hf Hf O O O Hf O Hf O O O O O Hf Hf Hf Hf O O O Hf Hf O O Hf O O O Hf Hf Hf O Hf O O O O O Ge Ge O O O O O Po O O Ge O O Ge O Po Ge Ge O O O O", "tags": "001111000001101110010001101001100011101001111100110101001111100011011110122121111112121212212111211222211221211221212212121221111222122211212221111111111111111111111111", "positions_angstrom": [[3.377, 3.662, 5.754], [4.443, 4.417, 6.738], [6.966, 6.371, 8.925], [7.041, 1.12, 13.474], [3.625, 9.464, 13.07], [3.195, 6.927, 12.637], [4.053, 10.207, 8.203], [3.452, 9.07, 7.2], [10.32, 10.194, 5.568], [0.429, 7.787, 6.851], [9.6, 4.135, 7.066], [2.868, 8.445, 12.085], [3.765, 10.356, 9.841], [0.727, 4.237, 5.111], [4.961, 4.322, 14.848], [3.275, 8.958, 10.569], [0.111, 7.649, 11.096], [1.226, 7.245, 8.2], [0.24, 4.218, 8.184], [1.641, 3.123, 11.131], [5.361, 7.169, 6.683], [0.87, 9.965, 8.023], [9.397, 2.346, 5.077], [8.394, 9.084, 9.988], [9.368, 8.7, 11.264], [4.699, 8.564, 6.296], [5.034, 0.368, 10.686], [9.644, 3.925, 5.479], [10.428, 0.563, 8.698], [0.44, 1.185, 12.631], [9.197, 9.935, 8.892], [4.219, 6.012, 6.616], [7.773, 5.666, 7.71], [6.551, 6.678, 5.691], [0.312, 2.237, 11.429], [5.96, 4.63, 13.578], [9.86, 4.198, 9.577], [0.819, 9.331, 6.523], [10.496, 3.038, 15.374], [2.749, 7.837, 8.038], [1.814, 3.294, 5.957], [7.866, 7.523, 9.686], [3.349, 1.93, 12.652], [5.559, 0.507, 13.745], [9.815, 8.248, 15.496], [3.086, 2.4, 11.145], [6.019, 4.172, 6.346], [0.948, 5.666, 8.296], [6.456, 1.114, 10.565], [7.297, 10.207, 10.378], [9.992, 1.498, 7.445], [0.641, 1.925, 17.954], [1.41, 1.772, 5.547], [5.24, 3.738, 9.491], [2.364, 9.515, 6.072], [7.235, 5.285, 6.201], [8.481, 4.857, 14.106], [2.798, 1.142, 10.093], [0.662, 7.807, 9.603], [9.458, 4.714, 11.101], [7.361, 5.375, 13.092], [4.112, 3.984, 8.263], [5.928, 7.349, 8.21], [10.37, 1.303, 5.863], [6.118, 5.128, 9.614], [0.014, 1.403, 10.045], [1.483, 3.366, 7.555], [6.242, 2.38, 9.497], [1.211, 8.373, 12.098], [7.921, 5.035, 11.556], [4.252, 3.442, 10.735], [8.346, 4.826, 5.084], [7.697, 9.655, 16.677], [3.487, 5.384, 22.105], [10.486, 0.133, 22.102], [8.774, 1.945, 20.048], [6.986, 7.911, 21.915], [9.174, 5.52, 16.49], [3.53, 6.322, 18.256], [3.493, 0.743, 14.17], [2.033, 3.879, 19.767], [1.677, 1.414, 20.254], [5.712, 8.368, 15.128], [10.487, 3.91, 23.491], [8.491, 6.566, 20.117], [8.735, 2.616, 23.862], [10.203, 4.606, 19.097], [1.736, 1.247, 22.385], [6.149, 1.296, 17.8], [5.236, 7.869, 23.871], [3.487, 3.909, 23.488], [5.166, 6.935, 20.228], [5.238, 1.246, 22.385], [7.434, 9.708, 19.477], [1.866, 6.64, 20.251], [3.456, 4.77, 14.393], [3.485, 2.658, 21.902], [6.954, 7.781, 19.79], [5.28, 1.68, 20.296], [1.74, 5.056, 23.922], [3.486, 0.131, 22.099], [8.736, 6.502, 22.402], [1.736, 2.616, 23.856], [3.086, 7.452, 15.455], [1.622, 10.39, 18.639], [8.737, 10.313, 23.919], [10.487, 5.386, 22.11], [3.264, 7.918, 19.762], [10.486, 9.166, 23.498], [3.444, 2.471, 19.797], [2.665, 1.955, 15.88], [5.237, 2.615, 23.857], [10.479, 2.662, 21.904], [4.191, 8.716, 16.447], [5.237, 5.055, 23.921], [8.412, 5.283, 18.419], [10.478, 7.913, 21.916], [8.734, 7.87, 23.877], [7.664, 2.14, 14.522], [6.985, 2.659, 21.902], [6.645, 4.427, 19.411], [8.736, 1.249, 22.388], [0.144, 2.779, 19.775], [5.239, 6.498, 22.399], [6.988, 3.908, 23.49], [3.332, 1.123, 18.282], [2.041, 9.397, 20.224], [4.496, 3.341, 18.136], [5.239, 5.331, 18.09], [3.487, 9.164, 23.494], [6.989, 5.384, 22.107], [1.738, 10.312, 23.916], [6.938, 2.48, 19.442], [5.236, 10.311, 23.917], [1.734, 7.87, 23.869], [8.738, 5.057, 23.923], [8.645, 3.538, 15.548], [1.583, 5.52, 18.556], [6.987, 9.164, 23.497], [0.894, 6.13, 14.518], [1.737, 6.499, 22.399], [6.988, 0.131, 22.102], [3.484, 7.909, 21.914], [0.64, 6.905, 17.496], [4.362, 0.174, 16.061], [9.755, 3.346, 11.92], [4.331, 1.861, 16.893], [6.645, 10.108, 17.977], [7.837, 10.139, 13.445], [4.96, 2.735, 15.355], [1.842, 4.345, 16.977], [10.329, 9.724, 18.054], [7.01, 1.747, 11.949], [10.456, 10.025, 13.74], [6.876, 6.607, 18.056], [8.029, 3.427, 17.555], [2.649, 6.309, 14.251], [9.803, 0.419, 15.473], [2.765, 8.914, 17.886], [9.434, 9.625, 16.605], [1.754, 10.259, 14.57], [6.155, 8.772, 13.255], [10.457, 6.634, 15.935], [1.262, 2.794, 16.508], [7.244, 6.992, 13.131], [5.395, 8.849, 18.138], [10.303, 6.092, 11.42], [5.45, 5.16, 16.157]]}, "structure_after_r2SCAN": {"cell_angstrom": [10.5, 10.5, 29.0], "elements": "O Si Si Si O O O Si O O O Si Si O Si O Si Si Si O Si O O Si O O O Si Si O O O O O Si O O Si O O Si O O O O Si O O Si O O O O Si O Si O O O Si Si O O Si O O O O O O O O O O O O O O O Hf O O O Hf O O O Hf O O Hf O Hf O O O O Hf O O O Hf O O Hf O O Hf Hf Hf O O O Hf O Hf O O O O O Hf Hf Hf Hf O O O Hf Hf O O Hf O O O Hf Hf Hf O Hf O O O O O Ge Ge O O O O O Po O O Ge O O Ge O Po Ge Ge O O O O", "tags": "001111000001101110010001101001100011101001111100110101001111100011011110122121111112121212212111211222211221211221212212121221111222122211212221111111111111111111111111", "positions_angstrom": [[3.377, 3.662, 5.754], [4.443, 4.417, 6.738], [6.972, 6.374, 8.926], [7.217, 1.166, 13.394], [3.823, 9.386, 13.006], [3.327, 6.876, 12.488], [4.053, 10.207, 8.203], [3.452, 9.07, 7.2], [10.32, 10.194, 5.568], [0.429, 7.787, 6.851], [9.6, 4.135, 7.066], [2.987, 8.411, 12.026], [3.809, 10.376, 9.828], [0.727, 4.237, 5.111], [5.162, 4.309, 14.71], [3.353, 8.961, 10.522], [0.182, 7.647, 11.099], [1.226, 7.245, 8.2], [0.24, 4.218, 8.184], [1.704, 3.142, 11.103], [5.361, 7.169, 6.683], [0.87, 9.965, 8.023], [9.397, 2.346, 5.077], [8.426, 9.066, 10.003], [9.419, 8.678, 11.271], [4.699, 8.564, 6.296], [5.081, 0.414, 10.654], [9.644, 3.925, 5.479], [10.428, 0.563, 8.698], [0.512, 1.179, 12.573], [9.207, 9.941, 8.912], [4.219, 6.012, 6.616], [7.773, 5.666, 7.71], [6.551, 6.678, 5.691], [0.378, 2.255, 11.406], [6.07, 4.545, 13.374], [9.903, 4.164, 9.579], [0.819, 9.331, 6.523], [10.773, 3.135, 15.198], [2.749, 7.837, 8.038], [1.814, 3.294, 5.957], [7.883, 7.526, 9.679], [3.405, 1.904, 12.626], [5.725, 0.548, 13.631], [10.04, 8.319, 15.423], [3.135, 2.398, 11.135], [6.019, 4.172, 6.346], [0.948, 5.666, 8.296], [6.517, 1.132, 10.52], [7.314, 10.177, 10.398], [9.992, 1.498, 7.445], [0.97, 2.068, 17.793], [1.41, 1.772, 5.547], [5.266, 3.738, 9.47], [2.364, 9.515, 6.072], [7.235, 5.285, 6.201], [8.552, 4.965, 14.006], [2.824, 1.139, 10.09], [0.668, 7.82, 9.591], [9.543, 4.711, 11.088], [7.421, 5.382, 12.957], [4.112, 3.984, 8.263], [5.928, 7.349, 8.21], [10.37, 1.303, 5.863], [6.115, 5.138, 9.606], [0.048, 1.423, 10.027], [1.483, 3.366, 7.555], [6.284, 2.39, 9.442], [1.322, 8.362, 12.061], [7.997, 5.027, 11.439], [4.307, 3.428, 10.726], [8.346, 4.826, 5.084], [7.937, 9.629, 16.586], [3.918, 5.59, 21.916], [10.917, 0.339, 21.912], [9.186, 2.113, 19.869], [7.417, 8.117, 21.725], [9.473, 5.571, 16.331], [3.967, 6.572, 17.957], [3.652, 0.701, 14.117], [2.448, 4.058, 19.562], [2.066, 1.6, 20.074], [5.964, 8.404, 15.044], [10.918, 4.116, 23.301], [8.89, 6.738, 19.9], [9.166, 2.822, 23.673], [10.601, 4.779, 18.909], [2.167, 1.453, 22.195], [6.416, 1.387, 17.551], [5.667, 8.075, 23.681], [3.918, 4.114, 23.298], [5.574, 7.056, 20.053], [5.669, 1.452, 22.195], [7.688, 9.9, 19.306], [2.329, 6.817, 20.028], [3.638, 4.74, 14.296], [3.916, 2.863, 21.712], [7.332, 7.928, 19.612], [5.689, 1.836, 20.09], [2.171, 5.262, 23.732], [3.917, 0.336, 21.909], [9.167, 6.708, 22.212], [2.167, 2.822, 23.666], [3.309, 7.458, 15.265], [1.921, 10.536, 18.51], [9.168, 10.519, 23.729], [10.918, 5.592, 21.92], [3.697, 8.135, 19.585], [10.916, 9.372, 23.308], [3.84, 2.623, 19.619], [2.916, 1.975, 15.744], [5.668, 2.821, 23.667], [10.91, 2.867, 21.714], [4.411, 8.635, 16.363], [5.668, 5.261, 23.731], [8.774, 5.402, 18.283], [10.908, 8.119, 21.726], [9.165, 8.076, 23.687], [7.886, 2.192, 14.408], [7.416, 2.865, 21.713], [7.03, 4.536, 19.226], [9.167, 1.455, 22.198], [0.543, 2.971, 19.61], [5.67, 6.704, 22.209], [7.419, 4.114, 23.3], [3.671, 1.224, 18.144], [2.474, 9.596, 20.081], [4.83, 3.469, 17.946], [5.613, 5.437, 17.881], [3.918, 9.37, 23.304], [7.42, 5.59, 21.917], [2.169, 10.517, 23.726], [7.351, 2.59, 19.226], [5.666, 10.517, 23.727], [2.165, 8.076, 23.679], [9.169, 5.263, 23.733], [8.907, 3.605, 15.393], [2.0, 5.683, 18.362], [7.418, 9.37, 23.307], [1.087, 6.188, 14.354], [2.168, 6.705, 22.209], [7.418, 0.337, 21.912], [3.915, 8.115, 21.724], [0.951, 7.012, 17.329], [4.591, 0.13, 15.954], [9.848, 3.371, 11.94], [4.651, 1.872, 16.748], [6.847, 10.198, 17.812], [8.022, 10.199, 13.381], [5.212, 2.745, 15.23], [2.162, 4.471, 16.779], [10.596, 9.83, 17.99], [7.142, 1.782, 11.861], [10.579, 10.054, 13.702], [7.238, 6.716, 17.863], [8.362, 3.488, 17.395], [2.844, 6.275, 14.116], [10.027, 0.489, 15.426], [2.975, 9.049, 17.702], [9.677, 9.692, 16.562], [1.919, 10.243, 14.438], [6.302, 8.846, 13.182], [10.72, 6.709, 15.801], [1.559, 2.918, 16.328], [7.148, 6.971, 12.901], [5.613, 8.938, 18.074], [10.388, 6.088, 11.415], [5.74, 5.204, 15.945]]}, "run_times": ["melt and quench of 2 cells with the learned potential PET-MAD, 64 runs (168 atoms): 3,401 to 5,595 s each on 4 vCPUs (AMD EPYC, Intel Xeon).", "r²SCAN relaxation, 128 runs (168 atoms): 415 to 2,333 s each on 16 vCPUs (AMD EPYC, Intel Xeon).", "HSE06 single point, 4 runs (168 atoms): 967 to 1,011 s each on 16 vCPUs (AMD EPYC)."]}